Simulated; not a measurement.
{"formula": "K4La3US8", "space_group": "R-3m", "property": "magnetic ground state among collinear orders", "method": {"name": "r²SCAN+rVV10", "program": "dft", "known_error": "On compounds of Ce, Yb and the actinides in our tests, it told rightly whether a magnet has a net moment or is an antiferromagnet in 29 of 41, and gave moments to 30 of 43 that have no magnetic order. Its competing phases and elements may have used any of our builds. Put on one zero, their energies agreed within 0.13 meV per atom in nine of ten, but about one magnetic run in fifty ended in another state."}, "notes": ["The moments are spins alone, and a site's is that within a sphere whose radius is about 0.4 of its atom's shortest bond.", "The values with spin–orbit coupling rest on a further run, with no atom moved and the spins started along c. All the others leave it out. A small change in an actinide's spin doesn't show that the coupling matters little.", "A partly filled 5f shell has several states in r²SCAN, and a calculation can end in one that is up to 0.1 eV per atom above the lowest, with another gap and another ranking of the magnetic orders.", "The moments on uranium are the spins alone, without the orbital moment, which opposes the spin and is usually as large or larger. The real moments on uranium, and their order, may be quite different, or they may vanish.", "r²SCAN puts the filled 5f levels of uranium too high and the empty ones too low, so the real gap may be much wider than r²SCAN's.", "With spin–orbit coupling a gap in r²SCAN+rVV10 is usually too narrow, so it needn't be nearer the real one than the gap without."], "caution": "Some of these results are doubtful; see the notes after them.", "structure": {"cell": {"a": 8.475, "c": 21.807}, "sites": [["K", "3a", 0, 0, 0], ["K", "9e", 0.5, 0, 0], ["La", "9d", 0.5, 0, 0.5], ["U", "3b", 0, 0, 0.5], ["S", "6c", 0, 0, 0.2378], ["S", "18h", 0.1634, 0.8366, 0.5702]], "relaxed_in": "r²SCAN+rVV10", "starting_structure": "a calculated one from the Alexandria database"}, "values": {"magnetic_order": "antiferromagnetic", "kind_of_order_is_decided_in_this_method": false, "net_moment_μB_per_formula_unit": 0.0, "site_moments_μB": {"U": [2.55, -2.55]}, "with_spin_orbit": {"sizes_of_spin_moments_μB": {"U": 2.41}}, "without_it_on_the_same_k_points": {"sizes_of_spin_moments_μB": {"U": 2.55}}, "list_of_orders": [{"order": "spins opposed in 2/3 of the U–U pairs at 8.48 Å and 1/3 at 8.76 Å", "energy_meV_per_magnetic_atom": -0.5}, {"order": "spins opposed in none of the U–U pairs at 8.48 Å and all at 8.76 Å", "energy_meV_per_magnetic_atom": 0.0}, {"order": "parallel spins", "energy_meV_per_magnetic_atom": 0}, {"order": "the ground state's order (spins opposed in 2/3 of the U–U pairs at 8.48 Å and 2/3 at 8.76 Å)", "energy_meV_per_magnetic_atom": 0.8}]}, "ground_state": {"method": "r²SCAN+rVV10", "program": "dft", "energy_above_hull_meV_per_atom": 4}, "notes_on_the_results": {"notes": ["By their coarse meshes of k-points, the list's energies can be several meV off.", "The magnetic order is undecided, since the lowest states are too close to rank with confidence. One of them has a net moment of 3.0 μB per formula unit, and the values are for another. Spins are opposed in 2/3 of the U–U pairs at 8.48 Å and in 2/3 at 8.76 Å. The spins form alternating (012) layers, 6.1 Å apart. With its spins parallel, the net moment is 3.00 μB per formula unit, which counts the spin outside the spheres too. The spins lie 8.5 Å or more apart and hardly couple, so they would be paramagnetic at all but the lowest temperatures.", "This is the lowest state found from five collinear starts. The list's distances and energies, per U, are from rougher runs with fewer k-points, on the structure relaxed from parallel spins. With the full k-points, and relaxed only where that promised a gain, this state lies 0.7 meV per U below parallel spins. Relaxing this order promised next to no gain, so its structure is the one to which the parallel start relaxed. The gap depends on the order: in r²SCAN+rVV10 and on the same k-points, another state, with a net moment of 3.0 μB per formula unit, has a gap that is 0.10 eV narrower. The list leaves out the state without moments, which lies at +1800.", "The ground state's band edges weren't searched for again with spin–orbit coupling, so its gap with that may be too wide."]}}